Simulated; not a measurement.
{"formula": "HfMn2B2", "space_group": "I4/mmm", "property": "optical response and colour of a metal", "method": {"name": "r²SCAN", "program": "dft", "known_error": "In our tests on 21 metals, its reflectance near 633 nm missed the measured one by 4 percentage points in the median, but by 19 to 28 in copper, TiN and AuAl₂, and in an earlier test by 38 in VN."}, "notes": ["The spectrum is that of independent particles, without local fields or spin–orbit coupling. The free electrons' damping isn't calculated, but taken as 0.1 eV. The transitions between bands are smeared by 0.1 eV, and their lifetimes, which would smooth peaks and dips, are left out.", "A reflectance is a flat surface's at normal incidence, and the colour is that of its mirror reflection in daylight. They and ε are means over polarisations. The film is free-standing and has that mean ε, and the sunlight is AM1.5G. The sphere is far smaller than the wavelength, and a value for a range is a mean over photon energy.", "These are the figures of the magnetic order that is given, and can change much with that order. The plasma energy and colour can be far off if the moments are false.", "The lowest plasmon is taken as the first energy at which ε₁ rises through zero with an ε₂ under 2, or under 5 if that zero is sharp. The strongest peak of energy loss can lie far higher. Over 8 eV ε₁ often grazes zero, so the plasmon can be many eV wide, and another zero could have counted. Its energy hasn't been tested against measurement.", "The remaining notes are on the crystal's structure and ground state.", "r²SCAN can give a metal moments that are too large, or that the real one lacks, and can choose the wrong order."], "values": {"unscreened_plasma_energy_of_free_electrons_eV": 2.36, "least_unscreened_plasma_energy_over_polarisations_eV": 2.18, "polarisation_of_plasmon_and_onset": "along c", "lowest_plasmon_eV": 20.29, "interband_onset_eV": null, "reflectance_percent": {"450 nm": 55, "550 nm": 54, "633 nm": 55, "650 nm": 55}, "permittivity_at_633_nm": {"ε1": 11, "ε2": 28}, "interband_ε2": {"0.5 eV": 25, "0.75 eV": 26, "1 eV": 41, "1.25 eV": 25, "1.5 eV": 24, "2 eV": 27, "3 eV": 20, "5 eV": 7.6}, "colour_CIELAB": {"L*": 79, "a*": 0, "b*": -1, "C*": 1}, "sunlight_absorbed_by_an_opaque_piece_percent": 46, "daylight_through_a_10_nm_film_percent": 16, "width_of_hyperbolic_range_eV": 0.0, "absorption_of_a_small_sphere_in_water_um2_per_um3": {"400 to 700 nm": 9.7, "700 to 1350 nm": 3.7}, "mean_interband_ε2_from_800_to_2500_nm": 29}, "structure": {"cell": {"a": 3.452, "c": 9.153}, "sites": [["Hf", "2a", 0, 0, 0], ["Mn", "4d", 0, 0.5, 0.25], ["B", "4e", 0, 0, 0.4013]], "relaxed_in": "r²SCAN", "starting_structure": "a calculated one from the Open Quantum Materials Database"}, "ground_state": {"method": "r²SCAN", "program": "dft", "energy_above_hull_meV_per_atom": 103, "magnetic_order": "antiferromagnetic"}, "notes_on_the_results": {"notes": ["The free electrons' plasma energy is 2.36 eV (2.2 across c and 2.7 along c). The plasmon is given for light polarised along c, where the crystal conducts best. That polarisation's ε₁ first rises through zero at 0.39 eV, but with an ε₂ of 25 that is too damped to count as a plasmon. The lowest zero that is sharp, or has little loss, is the plasmon at 20.29 eV.", "Up to 8 eV, the mean ε₂ of the transitions between bands has local peaks of 43 at 1.0 eV and 28 at 1.9 eV. For light polarised along c, the ε₂ of the transitions between bands is already over 1 at 0.3 eV, the lowest energy that is looked at, so no onset is given. A clear window, in which it stays under 1 just above the plasmon, is looked for only where the plasmon lies under 5 eV.", "At 633 nm, depending on the polarisation, it reflects 53% across c and 60% along c, a contrast of 7 points.", "The absorption of a small sphere of it in water has no strong, clear peak between 0.5 and 5 eV, but rises to 62 μm² per μm³ by 5 eV. The sphere's plasmon needs ε₁ near −3.5 and a small ε₂.", "From 5.27 eV to 5.99 eV, ε₁ is negative for one polarisation and positive for another, and that is the widest of several such stretches. But to count as hyperbolic it has to be larger in size than ε₂ in both, and no such range is 0.05 eV wide. Within that stretch it comes nearest at 5.84 eV, where ε is 0.93 + 8.0i across c and −2.9 + 6.8i along c."]}, "run_times": {"this_property": ["r²SCAN single point with independent-particle optics (5 atoms, 1,600 k-points, 800-point k-mesh for the optics, 66 bands, k·p interpolation between the k-points, spin-polarised): 68 s on 4 vCPUs (AMD EPYC)."]}}